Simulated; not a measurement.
{"formula": "CuFeO2", "space_group": "R-3m", "property": "altermagnetism and spin splitting", "method": {"name": "r²SCAN+U (U = 2.5 eV on Fe)", "program": "dft", "known_error": "Its classing of a given order agreed with a second analysis for all 137 antiferromagnets in our tests, so it is as sure as the calculated order and structure."}, "notes": ["These values belong to the calculated collinear order, which may well not be the real one, and another order would have others.", "The remaining notes are on the crystal's structure and ground state.", "r²SCAN binds monovalent Cu in oxides too weakly against divalent Cu and the metal, by about 0.1 eV for each Cu atom in our test against measurement. So it makes Cu₂O unstable against CuO and Cu, though the real one is stable.", "In our tests on oxides, the gap in r²SCAN with a U missed measured ones by 0.5 eV on average, and was about as often too wide as too narrow.", "r²SCAN+U can choose the wrong magnetic order, or give one to a crystal that really has none."], "caution": "The crystal's structure or ground state is in some doubt; see the notes after the results.", "values": {"is_altermagnet": false, "largest_spin_moment_within_a_sphere_μB": 3.99}, "measured": ["Measured: ordered moment 4.4 μB (for Fe, by neutron diffraction)."], "structure": {"cell": {"a": 3.039, "c": 17.134}, "sites": [["Cu", "3a", 0, 0, 0], ["Fe", "3b", 0, 0, 0.5], ["O", "6c", 0, 0, 0.1066]], "relaxed_in": "r²SCAN+U (U = 2.5 eV on Fe)", "starting_structure": "a measured one from the Crystallography Open Database"}, "ground_state": {"method": "r²SCAN+U", "program": "dft", "energy_above_hull_meV_per_atom": 12, "magnetic_order": "antiferromagnetic"}, "notes_on_the_results": {"notes": ["In the calculated order, spins are opposed in 1/3 of the Fe–Fe pairs at 3.04 Å. The real crystal's pattern can be another.", "It isn't an altermagnet, since a translation takes one spin's atoms to the other's, which makes the two spins' bands the same at every k-point. None of the orders that were searched is one.", "The remaining notes are on the crystal's structure and ground state.", "In its magnetic order, a distortion strains the crystal by up to 0.2%, which is averaged out in the structure that is given."]}}